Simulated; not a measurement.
{"step": "Co(tmeda)(C2H5)Cl* → Co(tmeda)Cl* + C2H5*", "abbreviations": {"tmeda": "tetramethylethylenediamine, C6H16N2"}, "face": "Co(0001)", "about": "Part of a network of reactions for the thermal atomic layer deposition of Co on itself. The slab was cut from the crystal at rev-vdW-DF2's lattice (a = 2.478, c = 4.003 Å), and is 6.0 Å thick, with its lowest 50% of atoms held. It's a magnet in rev-vdW-DF2, with up to 1.7 μB on an atom, and the learned potentials that proposed its structures take no spin. In rev-vdW-DF2's tests of this slab with Cl, CO and an adatom, a finer k-mesh than the energies' moved an energy of adsorption by up to 0.02 eV (1.2%), a wider cell (where the site was the same) by 0.01 eV (0.7%), and more held layers by 0.02 eV (0.9%), where the percentages are of those energies' mean size. r²SCAN+rVV10 makes the clean slab a stronger magnet than rev-vdW-DF2 does (1.80 μB an atom against 1.67), and can stand apart on it: counted from CH₄ and H₂, it puts a C atom 0.67 eV higher, against at most 0.13 on the pure metals without spin.", "method": "Plane-wave PAW DFT in our DFT code. rev-vdW-DF2 made the structures and vibrations, from starts that learned potentials proposed, and r²SCAN+rVV10, optB88-vdW and RPBE are single points on those structures. optB88-vdW is close kin to rev-vdW-DF2, so their agreement shows little, and RPBE has no dispersion, so it binds large fragments too weakly. A star marks what is adsorbed. Each fragment is alone in its cell on a clean face, where a film that grows is crowded and rough. Energies are electronic, with no zero-point energy unless they say so. The slab is Co100, with its lowest 50 atoms held, in a cell of 1.33 nm² by 25 Å, with a dipole correction. Its k-mesh is 2×2 shifted for structures and 2×2 shifted for energies, which are extrapolated from a Gaussian smearing of 0.2 eV. Each energy had a search for lower electronic states. rev-vdW-DF2's also tested for a magnet, and the other methods have spin only where it found one. Wavenumbers are with the slab held still, so by the reduced mass the stretch of a bond to one of its atoms is too low, by up to about half where that atom is much the lighter. Reactants and products are each at their lowest found, and apart, from runs that aren't among those timed here. Atoms count as bonded within 1.22 times the sum of their covalent radii plus 0.1 Å, and hollows of different stacking aren't told apart.", "search": "The learned potential PET-MAD began 54 scans and 120 guesses with the bonds half made, and refined the lowest, which it also tried at 72 other places. Another learned potential climbed from 32 copies of the lowest tops. A second search began from a low pose of Co(tmeda)(C2H5)Cl* that DFT had relaxed. DFT tried 4 of the lowest paths, and a lower one may exist. Moves between sites and conformers are taken to be faster than the step. One calculator jumped between all these structures, which is the likely cause of any warning on its trajectory's energy. This is a second and harder search, whose top is given in place of the first one's.", "known_errors": ["Against 15 barriers of small molecules on Ru, Rh, Ir and NiAl, derived from measurements (three are those of functionals that match molecular beams, one of them RPBE), the mean absolute error was 0.41 eV (46% of the mean size) in rev-vdW-DF2, 0.50 (55%) in r²SCAN+rVV10, 0.35 (39%) in optB88-vdW and 0.16 (18%) in RPBE. On average rev-vdW-DF2 put the 7 from the gas 0.56 eV (77%) too low, the 5 splittings on the surface 0.29 eV (31%) too low and the 3 recombinations 0.28 eV (22%) too high. In rev-vdW-DF2, 29 differences between them of over 0.2 eV (0.87 on average) were 58% off, and 86% had the right sign. So rev-vdW-DF2 missed our pass mark (0.2 eV and 25%, with differences under 50% off and 85% right in sign). RPBE met it. Trends between faces are barely tested. No measured case had a halogen, a precursor or a large ligand, or was on Mo or a silicide.", "In all 26 whole reactions that were checked against tabulated enthalpies (of metal halides, carbonyls and RuO₄), all four methods put the way from the gaseous precursor to the film too far uphill, by a mean 1.6 to 1.9 eV a molecule (47% to 57% of the mean size). Their spread doesn't show this error, and how it's shared among the steps is unknown.", "A random 162 steps were searched again on PET-MAD alone, about three times as hard and from another seed. In rev-vdW-DF2 its top was over 0.1 eV lower (about 14% of a typical barrier) in 24, and that much higher in 11. Only 10 of the lower ones were converged saddles that lead to the products, and those were at most 0.5 eV lower.", "As a test of the program alone, VASP made r²SCAN+rVV10 single points on the same structures for 1099 steps of smaller fragments without spin. Its barriers differed from our DFT code's by a mean 0.004 eV (0.6% of their mean size), and by at most 0.03."], "outcome": "The top is a saddle that was converged on DFT's forces, with a negative curvature along its mode. DFT relaxations from its two sides gave the structures before and after it. Those could stop at 0.05 eV/Å, so either may be a shelf and no true minimum.", "top_above_the_reactants_eV": {"rev-vdW-DF2": 0.02, "r²SCAN+rVV10": 0.01, "optB88-vdW": 0.02, "RPBE": 0.01, "range": "0.01 eV, of values near zero (0.01 eV without RPBE)"}, "reaction_energy_eV": {"rev-vdW-DF2": -0.79, "r²SCAN+rVV10": -0.84, "optB88-vdW": -0.7, "RPBE": -0.91, "range": "0.21 eV, 26% of their mean size (0.14 eV without RPBE)", "signs": "agree"}, "rates": {"about": "By transition-state theory, at kT/h over the highest in free energy of the top and the two sides, with no tunnelling, diffusion or count of equivalent paths. Where two fragments meet, a constant is per site, and is to be multiplied by both coverages. The adsorbate's atoms vibrate harmonically on a rigid slab, with imaginary modes and those under 50 cm⁻¹ raised to that, which understates the entropy of what is loosely bound.", "°C": [200, 300, 400], "forward": {"rev-vdW-DF2_zero_point_change_to_the_top_eV": 0.0, "rev-vdW-DF2_prefactor_over_the_top_at_300_°C_per_s": "1.5e+12", "log10_rate_constant_per_s": {"rev-vdW-DF2": [12.0, 12.0, 12.1], "r²SCAN+rVV10": [12.0, 12.1, 12.1], "optB88-vdW": [12.0, 12.0, 12.1], "RPBE": [12.1, 12.1, 12.2], "range": [0.1, 0.1, 0.1], "range_without_RPBE": [0.0, 0.1, 0.0]}}, "backward": {"rev-vdW-DF2_zero_point_change_to_the_top_eV": 0.0, "rev-vdW-DF2_prefactor_over_the_top_at_300_°C_per_s": "4.2e+12", "log10_rate_constant_per_s": {"rev-vdW-DF2": [4.0, 5.5, 6.6], "r²SCAN+rVV10": [3.5, 5.1, 6.3], "optB88-vdW": [4.9, 6.3, 7.2], "RPBE": [2.8, 4.6, 5.8], "range": [2.1, 1.7, 1.4], "range_without_RPBE": [1.4, 1.2, 0.9]}}}, "in_rev-vdW-DF2": {"apart": {"Co(tmeda)(C2H5)Cl*": "Co to 3 Co; C to 1 Co; Cl to 2 Co", "Co(tmeda)Cl*": "Co to 3 Co; Cl to 1 Co", "C2H5*": "C to 3 Co; C to 1 Co"}, "along_the_path": {"before": {"eV_against_the_top_on_the_structures_mesh": -0.02, "parting_Co1–C2_Å": 2.37, "bonded": "Co to 3 Co; C to 2 Co; Cl to 2 Co"}, "top": {"eV_against_the_top_on_the_structures_mesh": 0.0, "parting_Co1–C2_Å": 2.76, "bonded": "Co to 4 Co; C to 2 Co; H to 1 Co; Cl to 2 Co"}, "after": {"eV_against_the_top_on_the_structures_mesh": -0.24, "parting_Co1–C2_Å": 3.8, "bonded": "Co to 3 Co; C to 3 Co; Cl to 2 Co"}}, "at_the_top": {"bonds_to_the_slab_Å": {"Co1–Co(s)": [2.19, 2.33, 2.58, 2.69], "C2–Co(s)": [2.06, 2.25], "H3–Co(s)": [1.83], "Cl33–Co(s)": [2.4, 2.6]}, "own_bonds_Å": {"C2–H3": 1.15, "C2–C5": 1.54, "Co1–N13": 2.15, "C9–N13": 1.48, "N13–C14": 1.49, "N13–C18": 1.51, "C18–C21": 1.53, "C21–N24": 1.5, "N24–C25": 1.48, "N24–C29": 1.48, "Co1–Cl33": 2.37}, "bader_charge_e": -0.44, "bader_charges_e": {"Co1": 0.43, "C2": -0.28, "C5": 0.01, "C9": 0.3, "N13": -0.93, "C14": 0.29, "C18": 0.27, "C21": 0.29, "N24": -0.92, "C25": 0.29, "C29": 0.29, "Cl33": -0.57}, "work_function_eV": {"clean": 5.22, "with_it": 3.49}, "d_band_centre_of_the_bonded_atoms_when_clean_eV": -1.39, "moment_of_the_cell_μB": {"clean": 165.6, "with_it": 166.72}, "largest_move_of_a_slab_atom_Å": 0.23, "wavenumbers_cm-1": "10i 55 60 68 75 95 106 113 117 129 153 159 169 189 199 203 205 215 234 247 256 294 311 319 332 347 354 358 435 448 455 482 500 555 744 791 829 904 947 952 963 970 1000 1008 1044 1056 1077 1082 1123 1139 1160 1170 1178 1203 1212 1215 1245 1289 1337 1347 1351 1371 1381 1391 1403 1405 1410 1413 1421 1423 1426 1430 1438 1441 1446 1448 1456 1462 2449 2662 2837 2851 2851 2852 2866 2885 2889 2898 2901 2940 2947 2982 2985 2986 2999 3002 3017 3035 3055", "structure_Å": "Co1 0.00 0.00 1.74; C2 -1.40 -2.37 1.91; H3 -2.55 -2.32 1.87; H4 -1.23 -1.44 2.51; C5 -1.06 -3.58 2.78; H6 0.02 -3.68 2.94; H7 -1.39 -4.53 2.31; H8 -1.56 -3.53 3.77; C9 0.37 -0.74 4.58; H10 -0.07 -1.72 4.40; H11 0.94 -0.78 5.53; H12 -0.43 0.01 4.68; N13 1.25 -0.35 3.46; C14 1.86 0.96 3.79; H15 2.47 0.91 4.71; H16 1.04 1.68 3.94; H17 2.47 1.33 2.95; C18 2.26 -1.46 3.24; H19 2.23 -2.12 4.12; H20 1.91 -2.06 2.37; C21 3.70 -1.00 3.01; H22 3.74 -0.18 2.27; H23 4.09 -0.60 3.97; N24 4.63 -2.06 2.52; C25 5.99 -1.64 2.93; H26 6.07 -1.61 4.04; H27 6.73 -2.35 2.54; H28 6.21 -0.64 2.53; C29 4.37 -3.38 3.13; H30 5.15 -4.08 2.81; H31 3.40 -3.77 2.79; H32 4.38 -3.32 4.24; Cl33 -1.27 1.93 2.26; Co(s) -0.23 -2.21 0.22; Co(s) -1.47 -0.12 -0.07; Co(s) 1.16 -0.13 -0.11; Co(s) -0.15 2.02 0.14; Co(s) -2.66 -2.27 0.04; Co(s) -2.66 2.04 0.07"}}, "notes": ["Whatever has over nine atoms other than H is in a wider cell than the rest. Each energy is taken against its own cell's clean slab."], "doubts": ["Some of these results are doubtful; see the notes after them."], "notes_on_the_results": {"doubts": ["Co(tmeda)Cl* has a pose 0.29 eV lower in rev-vdW-DF2 that counts as broken, though its Co–Cl distance is only 2.90 Å, so its energy depends on where a bond is taken to end."]}, "run_times": ["a search for a fragment's poses with the learned potential PET-MAD (133 atoms): 6,639 s on 16 vCPUs (Intel Xeon 6975P-C).", "a search for a step's saddles with the learned potential PET-MAD, 2 runs (133 atoms): 6,268 to 9,785 s each on 16 vCPUs (AMD EPYC 9755, Intel Xeon 6975P-C).", "rev-vdW-DF2 search for a saddle and its ends in our DFT code, with the learned potential PET-MAD choosing the steps, 2 runs (133 atoms): 4,446 to 8,016 s each on 16 vCPUs (AMD EPYC 9755).", "rev-vdW-DF2 relaxation of a slab in our DFT code (100 atoms): 225 s on 16 vCPUs (AMD EPYC).", "rev-vdW-DF2 single point on a slab in our DFT code, with a search for lower electronic states, 3 runs (100 to 133 atoms): 482 to 685 s each on 16 vCPUs (Intel Xeon, Intel Xeon 6975P-C).", "r²SCAN+rVV10 single point on a slab in our DFT code, with a search for lower electronic states, 2 runs (100 to 133 atoms): 836 to 1,127 s each on 16 vCPUs (Intel Xeon, Intel Xeon 6975P-C).", "optB88-vdW single point on a slab in our DFT code, with a search for lower electronic states, 2 runs (100 to 133 atoms): 289 to 915 s each on 16 vCPUs (AMD EPYC, AMD EPYC 9755).", "RPBE single point on a slab in our DFT code, with a search for lower electronic states, 2 runs (100 to 133 atoms): 297 to 872 s each on 16 vCPUs (AMD EPYC, AMD EPYC 9755).", "searches for saddles and their ends with a learned potential, and not DFT (133 atoms): 29 s on one shared H100.", "rev-vdW-DF2 force constants of an adsorbate by finite differences in our DFT code, 6 runs (133 atoms): 3,256 to 4,613 s each on 16 vCPUs (AMD EPYC 9755, Intel Xeon 6975P-C)."]}